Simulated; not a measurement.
{"formula": "SrCaRu2O6", "space_group": "Pmc2_1", "property": "magnetic moments under pressure", "method": {"name": "r²SCAN, from cells of slightly less and more volume with the shape and atoms relaxed, at 0 K", "program": "dft", "known_error": "In our tests of r²SCAN on three strongly magnetic metals, the net moment's fall with pressure was within 12% of the measured one in two of them, but three times too small in YFe₂, and in 29 crystals whose d ln m/d ln V was 1 or more, another meta-GGA found no magnetic order in half, and typically differed by a factor of two in the rest."}, "notes": ["The remaining notes are on the crystal's structure and ground state.", "Without a U, r²SCAN can turn an insulating oxide or halide with moments into a metal.", "r²SCAN can give a metal moments that are too large, or that the real one lacks, and can choose the wrong order."], "caution": "The crystal's structure or ground state is in some doubt; see the notes after the results.", "values": {"log_moment_slope_with_log_volume": 0.05, "hydrostatic_bulk_modulus_GPa": 191}, "structure": {"cell": {"a": 7.783, "b": 5.461, "c": 5.535}, "sites": [["Sr", "2a", 0, 0.2424, 0], ["Ca", "2b", 0.5, 0.2596, 0.0871], ["Ru", "4c", 0.2547, 0.2485, 0.5374], ["O", "2a", 0, 0.3121, 0.5435], ["O", "2b", 0.5, 0.1644, 0.515], ["O", "4c", 0.2209, 0.043, 0.2457], ["O", "4c", 0.297, 0.4565, 0.8293]], "relaxed_in": "r²SCAN", "starting_structure": "a calculated one from the Materials Project"}, "ground_state": {"method": "r²SCAN", "program": "dft", "energy_above_hull_meV_per_atom": 11, "magnetic_order": "ferromagnetic"}, "notes_on_the_results": {"notes": ["With 2% less and more volume (steps of 0.02 in ln V), and the shape and atoms relaxed, in the same magnetic order, the pressure changes by +3.99 and −3.65 GPa, which is a bulk modulus of 191 GPa. Each 1% of volume changes a by 0.33%, b by 0.33% and c by 0.34%.", "The integral of the spin density's size, which is 0.41 μB per atom, changes by −0.10% when squeezed and by +0.10% when stretched, so d ln m/d ln V is 0.05. The net moment doesn't change.", "The remaining notes are on the crystal's structure and ground state.", "The ground state leaves out spin–orbit coupling, which is strong on Ru, and can change or remove the moments, and with them the order and any gap."]}, "run_times": {"this_property": ["r²SCAN relaxation in a fixed cell, 6 runs (20 atoms, 392 k-points, spin-polarised): from 53 s to 2.7 min (both of those: 2 steps) on 16 vCPUs, summing to 11 min."]}}